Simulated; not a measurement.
{"formula": "CuInHfS4", "space_group": "Imma", "property": "point defect", "of": {"defect": "Hf vacancy"}, "method": {"name": "HSE06 supercell at one k-point, with the atoms held where r²SCAN left them after a search in PBEsol, and corrected for its size", "program": "VASP 6.6.1, with our DFT code for the band gap and the permittivities, and pydefect 0.10.1 for the correction"}, "notes": ["Charges from +2 to −4 were calculated, in a supercell of 56 atoms whose images lie 10.4 Å apart. There, at one mean-value k-point, away from Γ, VASP relaxed 47 defect structures with PBEsol, and then, with r²SCAN, the best at each charge that the defect held. A relaxation stops, often at its first step in the second functional, once it is predicted to gain under 4 meV more in the first or 8 meV in the second, and that gain is counted. One that runs out of steps may have up to 50 meV left. The size correction (after Kumagai and Oba) uses a static permittivity of 16 to 31 by axis, from our DFT code's perturbation theory with r²SCAN. That functional gives this crystal a direct gap of only 0.54 eV, so the permittivity is a rough one, from a coarse k-mesh that avoids the points of high symmetry.", "VASP then ran HSE06 on seven of the defect's structures and on the perfect cell, with the atoms held. Those are the states that were stable in r²SCAN or might become so, and the hybrid hasn't tested any other charge. The valence-band top is the perfect cell's highest level, moved by r²SCAN's step from its k-point to the true top, and the gap of 1.3 eV is HSE06's by our DFT code. These values leave out spin–orbit coupling, which hardly changes the ground state's gap.", "At a charge of −2 or above, the vacancy's holes can bond the anions around it in many ways. So further starting structures brought those anions together, or moved one towards the empty site. The most promising new structures, if any, were also relaxed in r²SCAN, and count where it finds them clearly lower. A still lower one isn't ruled out.", "The remaining notes are on the crystal's structure and ground state.", "r²SCAN puts Cu's and Ag's filled d levels too high, so such a compound's gap is typically 0.6 to 1.1 eV too narrow, and can close."], "caution": "Some of these results are doubtful; see the notes after them.", "values": {"host_band_gap_eV": 1.3, "stable_charges": null, "transition_levels": [{"charges": "+2/0", "above_valence_band_eV": 0.37, "below_conduction_band_eV": 0.92}, {"charges": "0/-2", "above_valence_band_eV": null, "below_conduction_band_eV": null}, {"charges": "-2/-4", "above_valence_band_eV": null, "below_conduction_band_eV": null}]}, "structure": {"cell": {"a": 7.321, "b": 7.398, "c": 10.643}, "sites": [["Cu", "4e", 0, 0.25, 0.6203], ["In", "4a", 0, 0, 0], ["Hf", "4c", 0.25, 0.25, 0.25], ["S", "8h", 0, 0.0093, 0.2546], ["S", "8i", 0.2469, 0.25, 0.0085]], "relaxed_in": "r²SCAN", "starting_structure": "a calculated one from the Alexandria database"}, "ground_state": {"method": "r²SCAN", "program": "our DFT code", "energy_above_hull_meV_per_atom": 26, "magnetic_order": "none"}, "notes_on_the_results": {"notes": ["A hybrid can put a charge's structures and spins in another order than r²SCAN does, and tends to favour bonds between anions. So any other one that r²SCAN had relaxed was to be repeated too, if by r²SCAN's differences of energy it would come within 0.2 eV of being stable in HSE06, or within 0.8 eV where it has more such bonds than r²SCAN's choice. None came so near.", "The level (+2/0) lies 0.37 eV above the valence-band top and 0.92 eV below the conduction-band bottom. It takes more than one electron at once, but there the charge +1 lies 0.07 eV higher, so near that a negative U isn't shown.", "At a charge of −4, its 6 nearest S (at first 2.56 Å away) move about 0.1 Å outwards. At a charge of −2, its 6 nearest S (at first 2.56 Å away) move by up to 0.2 Å outwards and 0.3 Å inwards, and two S have formed a bond of 2.15 Å. At a charge of 0, one S atom nearby moves 2.1 Å, into the empty site, and then has 2 S at 2.12 Å. At a charge of +2, one S atom nearby moves 3.0 Å, into the empty site, and then has 3 S at 2.09 to 2.21 Å.", "At a charge of +2 it has in effect become S on Hf's site beside a vacancy of S. No barrier to that change was calculated, so a plain vacancy may persist, with other levels. Only the nearest neighbours are listed, so longer bonds may be left out.", "The study in r²SCAN has these doubts, which the hybrid hasn't tested. With the Fermi level at the conduction-band bottom, In on Hf's site and a distant vacancy of In together cost 1.0 eV less, so there this vacancy may turn into such a pair.", "Separate calculations, on this crystal or similar ones, suggest that, at a charge of −3 or −4, the vacancy may have a lower structure than this search found, in which an atom of another element has left its own site for the empty one. So the values that this is estimated to change most aren't given, and others may be off by some tenths of an eV. The other values and notes are for the structures that were found, which may persist behind a barrier that wasn't calculated."], "on_the_method": {"known_error": "This sort of defect wasn't checked systematically, but donors' levels deeper than 0.1 eV were 0.3 eV from measured ones on average, and anion vacancies' 0.5 eV."}}, "run_times": {"this_property": ["Our DFT code, r²SCAN single point (14 atoms, 45 k-points): 16 s on 4 vCPUs (Intel Xeon).", "Our DFT code, HSE06 single point (14 atoms, 4×4×4 k-mesh): 1.7 min on 16 vCPUs (Intel Xeon).", "Our DFT code, r²SCAN single point with band energies (14 atoms, 4×4×4 k-mesh, bands at 4 k-points): 14 s on 4 vCPUs (Intel Xeon).", "Our DFT code, r²SCAN DFPT permittivity and Born charges with their ground state (14 atoms, 3×3×3 k-mesh): 4.8 min on 16 vCPUs (Intel Xeon).", "Our DFT code, r²SCAN DFPT Γ-point phonons with their ground state (14 atoms, 3×3×3 k-mesh): 13 min on 16 vCPUs (Intel Xeon).", "pydefect, finite-size charge corrections, 50 runs: 2 to 3 s each on 4 vCPUs, summing to 2.0 min.", "Its runs, timed or not, include those on the perfect crystal, and the semilocal search for the defect's structures."]}}